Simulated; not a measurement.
{"formula": "C11H11ClN2O", "space_group": "P2_1", "property": "orbital make-up of the electronic states", "method": {"name": "r²SCAN+rVV10, with Löwdin's projections of the states", "program": "our DFT code", "known_error": "In our tests on 61 crystals, our DFT code and VASP agreed within 0.05 eV on a centre and 1 point on a share nine times in ten, but another choice of orbitals often changes a share by 10 to 60% of itself, and typically moves a centre by 0.1 eV, or by 0.3 for an early metal's d and 0.7 for a metal's p."}, "notes": ["Our DFT code projects the states on free atoms' orbitals, made orthogonal by Löwdin's method, and our own script averages over energy, so counts and shares are approximate.", "A shell's centre is the mean energy of the middle 80% of its filled states, over all its element's atoms, and its marks are the means around their 10% and 90% points. Its count includes its share of the bonds, so a formally empty shell has one too.", "Energies are from the valence-band top, and states are counted down to −12 eV. A shell may have gaps between its marks, so its centre is a mean and needn't be a level. Weight in a distant band can pull a mark far out, and the centre too.", "The shares of the highest filled and the lowest empty state are means over any states that are degenerate with them. Those within 0.3 eV can differ, since a flatter band nearby can outweigh that state.", "The rest of the states lies in shells that aren't named, such as most elements' outer s, or in no orbital, as between the atoms.", "The remaining notes are on the crystal's structure and ground state.", "In a crystal of molecules, the gap in r²SCAN+rVV10 was typically 35 to 45% narrower than by G₀W₀ in our tests."], "caution": "Some of these results are doubtful; see the notes after them.", "structure": {"cell": {"a": 6.5, "b": 6.692, "c": 11.423, "beta": 96.3}, "sites": [["C", "2a", 0.0527, 0, 0.0051], ["C", "2a", 0.1136, 0.0103, 0.8926], ["C", "2a", 0.1714, 0.6023, 0.5408], ["C", "2a", 0.1872, 0.0692, 0.0991], ["C", "2a", 0.3065, 0.0877, 0.8726], ["C", "2a", 0.3602, 0.09, 0.7485], ["C", "2a", 0.3796, 0.1482, 0.0826], ["C", "2a", 0.3758, 0.612, 0.3882], ["C", "2a", 0.3999, 0.5992, 0.592], ["C", "2a", 0.4382, 0.1565, 0.9693], ["C", "2a", 0.4333, 0.6143, 0.273], ["H", "2a", 0.0121, 0.9549, 0.8182], ["H", "2a", 0.0968, 0.4395, 0.9798], ["H", "2a", 0.0537, 0.6303, 0.3588], ["H", "2a", 0.0853, 0.7174, 0.5822], ["H", "2a", 0.0969, 0.457, 0.5501], ["H", "2a", 0.3118, 0.6376, 0.202], ["H", "2a", 0.3422, 0.0687, 0.5201], ["H", "2a", 0.4359, 0.4767, 0.6538], ["H", "2a", 0.4455, 0.7406, 0.6351], ["H", "2a", 0.4121, 0.7201, 0.0425], ["H", "2a", 0.4811, 0.204, 0.1568], ["O", "2a", 0.2134, 0.0642, 0.667], ["N", "2a", 0.184, 0.6485, 0.4168], ["N", "2a", 0.5036, 0.5732, 0.486], ["Cl", "2a", 0.11, 0.0573, 0.2396]], "relaxed_in": "r²SCAN+rVV10", "starting_structure": "a measured one from the Crystallography Open Database"}, "values": {"filled_shells": {"C 2p": {"electrons_per_atom": 2.7, "centre_eV": -5.42, "lower_mark_eV": -9.8, "upper_mark_eV": -1.5}, "H 1s": {"electrons_per_atom": 0.7, "centre_eV": -6.47, "lower_mark_eV": -10.9, "upper_mark_eV": -3.3}, "O 2p": {"electrons_per_atom": 4.7, "centre_eV": -3.09, "lower_mark_eV": -6.9, "upper_mark_eV": -0.6}, "N 2p": {"electrons_per_atom": 3.8, "centre_eV": -5.63, "lower_mark_eV": -11.0, "upper_mark_eV": -0.6}, "Cl 3p": {"electrons_per_atom": 5.1, "centre_eV": -3.8, "lower_mark_eV": -7.2, "upper_mark_eV": -2.1}}, "shares_within_0.3_eV_of_the_valence_band_top_percent": {"C 2p": 56, "N 2p": 21, "O 2p": 17, "H 1s": 3, "Cl 3p": 1, "the rest": 2}, "shares_within_0.3_eV_of_the_conduction_band_bottom_percent": {"C 2p": 76, "O 2p": 8, "N 2p": 7, "Cl 3p": 2, "H 1s": 1, "the rest": 5}, "shares_of_the_highest_filled_state_percent": {"C 2p": 60, "N 2p": 19, "O 2p": 15, "Cl 3p": 2, "H 1s": 2, "the rest": 2}, "shares_of_the_lowest_empty_state_percent": {"C 2p": 77, "O 2p": 9, "N 2p": 6, "Cl 3p": 2, "H 1s": 2, "the rest": 4}}, "ground_state": {"method": "r²SCAN+rVV10", "program": "our DFT code", "energy_above_hull_meV_per_atom": 230, "magnetic_order": "none"}, "notes_on_the_results": {"notes": ["What a shell has below the lowest energy that is counted, as in the 2s bands of N, O and F, is left out, so its count can be short. That limit may run through a band here, so the marks and centres of H 1s and N 2p may depend on it.", "The remaining notes are on the crystal's structure and ground state.", "Its volume ends 7% smaller than in the measured structure from which it began. The calculation leaves out thermal and zero-point expansion."]}, "run_times": {"this_property": ["Our DFT code, r²SCAN+rVV10 single point with density of states (52 atoms, 48 k-points, 405-point k-mesh for the density of states): 2.9 min on 16 vCPUs (Intel Xeon)."]}}